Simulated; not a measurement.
{"material": "amorphous SiO₂/largely crystalline HfO₂ with an oxide layer of 50% B and 50% Dy", "family": "dipole layers between amorphous silica and largely crystalline hafnia", "design": {"dopant": "B", "codopant": "Dy", "share": 50}, "added_cations_1e14_per_cm2": {"B": 3.63, "Dy": 3.63}, "method": "Learned potentials made this structure. NEP89 quenched the two films, and PET-MAD relaxed them, and then, with every mass set to 25 u, melted the middle of the stack at 5000 K, held it at 3200 K for 4.5 ps, cooled it to 1400 K in 9 ps and then to 100 K, and relaxed it. r²SCAN in our DFT code at 500 eV (PAW, Γ point, dipole correction) then relaxed it for up to 12 steps, towards 0.12 eV/Å. Atoms tagged 0 stayed where the potentials put them, and those tagged 2 moved as one body. The undoped stacks' and crystalline oxides' values were calculated beforehand in our DFT code, with the same PAW files. A threshold shift is the vacuum step of a blank, which is the same stack with a layer of HfO₂, less this stack's. The learned potential is poor for open 4f shells, so it melted Y in place of Dy, and only the DFT relaxation tells the two apart. There Dy is trivalent, with its 4f electrons held in the core, so their levels are left out of the gap.", "check_against_measurements": "This method missed its check: for six elements, differences between mean shifts were 0.32 V off, where 0.25 was allowed and predicting no change gives 0.44. That supports a large change's direction, and not its size. The other quantities are unchecked. No measured shift was compared for B. Measured with Dy alone, in other stacks: about −0.25 V from a 1 nm cap, of which an unknown share reached the interface (Van Elshocht et al., Journal of Vacuum Science and Technology B 27, 209, 2009).", "limits": "There is no silicon channel, gate metal or fixed charge, and the layer was put at the interface by hand. The potentials have no explicit long-range electrostatics. PET-MAD's energies favour large dipoles more than r²SCAN's do, so it probably exaggerates differences between layers. The slab's free faces can set its gap. The melt's height is fixed by an assumed volume for each oxide, which the added thickness mostly repeats.", "note": "This is one small glass. Its step scatters from glass to glass by 0.6 to 1.2 V, depending on the layer, so only the mean of many is a prediction. A state's shares are as our DFT code divides it among the atoms, and another division would give other shares.", "caution": "Some of these results are doubtful; see the notes after them.", "zero_of_the_shifts": "The blank only adds HfO₂ to HfO₂, which should shift nothing, yet its vacuum step lies 0.26 ± 0.05 V from that of the stack with no layer, for an unknown cause. So the zero of these shifts is unsure by about that much, and those from the blank were mostly more negative than the measured ones.", "threshold_shift_of_all_cells_V": {"mean": -0.361, "standard_error": 0.077, "cells": 128, "mean_from_the_stack_with_no_layer": -0.097}, "r2SCAN": {"vacuum_step_hafnia_less_silica_eV": -1.97, "slab_gap_eV": 3.778, "highest_filled_state_shares": {"Si": 0.02, "O": 0.95, "Hf": 0.0, "Dy": 0.03, "B": 0.0}, "lowest_empty_state_shares": {"Si": 0.0, "O": 0.43, "Hf": 0.56, "Dy": 0.0, "B": 0.0}, "threshold_shift_V": 0.038, "largest_force_left_eV_per_angstrom": 0.196, "dopants": {"B": {"effective_coordination_number": 2.72, "oxygen_bond_angstrom": 1.349, "share_of_its_oxygens_on_Si": 0.18, "share_of_its_oxygens_on_Hf": 0.64}, "Dy": {"effective_coordination_number": 4.76, "oxygen_bond_angstrom": 2.237, "share_of_its_oxygens_on_Si": 0.48, "share_of_its_oxygens_on_Hf": 0.52}}, "Si_O_Si_bridges": 40, "oxygens_on_one_Si": 16, "O_O_bonds": 0}, "structure_from_the_learned_potentials": {"cell_angstrom": [10.5, 10.5, 29.0], "elements": "Si O O O O Si Si O O O Si O Si O O Si Si O Si Si O O O O O O O Si O O Si O O O O O O O Si O Si Si O O Si O Si O O O O Si O O O O Si O O O Si O O Si O O Si O O Si Si Si O Hf Hf O O O O O O O O Hf O Hf O O O O O Hf O Hf O Hf O O O O O Hf Hf O O Hf Hf O O O O O Hf Hf O O O O Hf Hf O O O O Hf Hf O O O O Hf Hf O O Hf Hf O Hf Hf O O O Hf O Dy O B O O O Dy O O B Dy O Dy O O O B O B O", "tags": "00000101101101110010101010110010110000110110010101101101111000011010010022122212111111222121212112212111221211122211112212211211122222211221221111111111111111111111", "positions_angstrom": [[2.89, 8.423, 5.828], [7.888, 6.806, 6.176], [8.286, 2.009, 7.155], [9.665, 8.575, 5.68], [4.387, 8.602, 5.253], [6.39, 7.282, 11.123], [6.776, 9.222, 8.71], [4.295, 4.154, 9.15], [0.371, 3.868, 12.612], [8.072, 8.752, 7.846], [4.813, 6.971, 15.964], [9.424, 4.378, 10.508], [1.938, 3.24, 6.895], [6.803, 0.036, 9.723], [9.915, 7.08, 10.355], [8.921, 5.834, 9.99], [1.843, 8.073, 8.369], [3.144, 2.26, 6.416], [5.926, 0.812, 10.838], [1.388, 6.0, 6.37], [5.794, 2.384, 10.536], [4.971, 0.527, 5.663], [3.146, 6.656, 16.195], [1.742, 9.541, 5.471], [7.489, 6.107, 10.716], [8.966, 5.626, 8.364], [6.274, 8.063, 9.684], [4.633, 4.904, 19.085], [0.643, 9.047, 7.828], [0.4, 2.81, 6.591], [0.188, 0.71, 10.145], [2.182, 4.626, 6.132], [1.068, 8.004, 12.289], [6.967, 8.271, 12.289], [7.006, 9.18, 5.418], [5.868, 2.868, 6.107], [1.496, 6.551, 7.901], [10.315, 5.756, 6.072], [0.41, 8.263, 10.867], [1.785, 0.556, 10.526], [8.16, 8.385, 6.251], [7.261, 2.147, 13.254], [4.48, 0.363, 14.206], [10.125, 0.452, 6.2], [8.85, 5.644, 6.741], [10.178, 9.696, 10.492], [0.329, 9.528, 6.29], [1.86, 8.159, 9.964], [4.987, 1.571, 8.167], [2.836, 1.544, 12.949], [7.177, 3.106, 16.502], [9.874, 1.693, 7.172], [10.082, 1.82, 11.132], [3.027, 2.757, 10.792], [2.157, 7.042, 5.393], [4.364, 0.347, 11.094], [3.005, 1.247, 11.297], [2.284, 5.243, 10.598], [5.303, 5.651, 15.157], [5.635, 9.435, 7.583], [4.702, 1.822, 6.574], [6.578, 3.609, 8.469], [3.113, 8.473, 7.445], [9.711, 3.311, 11.676], [6.687, 0.862, 12.298], [1.97, 3.516, 8.48], [2.802, 4.013, 9.772], [10.328, 1.296, 8.657], [8.047, 4.34, 6.277], [5.32, 2.926, 9.102], [7.188, 3.207, 6.999], [5.518, 9.542, 5.969], [3.525, 2.067, 21.92], [0.024, 0.596, 23.313], [3.512, 1.978, 19.698], [7.02, 2.066, 21.924], [5.27, 4.554, 23.689], [5.276, 6.995, 23.74], [7.062, 1.614, 18.538], [5.276, 9.803, 23.686], [2.19, 0.495, 19.481], [2.536, 5.559, 14.103], [8.618, 7.366, 20.098], [3.567, 9.39, 19.62], [0.414, 5.551, 18.782], [9.364, 5.529, 19.97], [0.022, 4.594, 21.732], [0.019, 7.318, 21.927], [0.03, 9.845, 21.728], [4.919, 0.602, 19.732], [1.777, 9.8, 23.684], [5.465, 3.748, 15.547], [3.522, 4.595, 21.734], [1.606, 4.068, 18.236], [0.022, 2.069, 21.926], [7.1, 3.591, 18.573], [0.225, 9.324, 18.341], [3.523, 7.315, 21.93], [8.77, 4.554, 23.688], [5.462, 6.028, 19.808], [7.027, 7.314, 21.921], [10.484, 0.605, 19.022], [4.026, 10.028, 16.127], [5.339, 4.393, 17.669], [1.777, 1.742, 23.736], [3.525, 0.596, 23.311], [7.466, 0.976, 16.52], [8.769, 6.998, 23.747], [1.844, 3.165, 20.047], [5.514, 0.503, 16.739], [8.691, 3.574, 19.96], [3.529, 9.84, 21.729], [7.023, 5.848, 23.316], [8.771, 3.184, 22.215], [5.092, 3.452, 19.886], [0.314, 1.751, 14.706], [10.265, 7.366, 16.709], [2.055, 8.216, 20.047], [7.022, 0.598, 23.315], [8.772, 8.434, 22.212], [5.508, 8.652, 20.01], [1.77, 4.55, 23.688], [8.777, 9.807, 23.68], [7.898, 5.507, 18.492], [6.981, 10.465, 19.71], [1.772, 8.431, 22.212], [8.866, 0.493, 20.069], [7.684, 9.487, 15.706], [1.833, 4.652, 16.173], [5.27, 1.747, 23.742], [5.272, 3.186, 22.214], [5.276, 8.432, 22.213], [1.766, 6.992, 23.742], [7.023, 9.844, 21.731], [0.018, 5.846, 23.318], [6.801, 7.274, 18.969], [3.198, 2.519, 17.733], [1.774, 3.184, 22.212], [3.52, 5.846, 23.32], [9.269, 0.653, 17.32], [8.771, 1.747, 23.742], [7.024, 4.592, 21.733], [9.314, 9.015, 16.822], [4.911, 6.816, 11.572], [6.535, 9.558, 13.853], [8.359, 3.022, 12.528], [0.164, 0.544, 15.006], [10.495, 9.817, 15.244], [4.823, 8.377, 15.099], [3.112, 5.264, 18.74], [1.655, 3.403, 14.11], [0.914, 2.149, 17.639], [7.686, 1.194, 14.491], [3.796, 1.507, 13.981], [2.824, 6.69, 12.001], [3.335, 8.932, 17.675], [1.476, 7.496, 17.994], [5.684, 7.204, 17.281], [6.153, 3.166, 13.809], [2.394, 0.712, 16.349], [2.494, 5.655, 15.45], [7.593, 9.138, 18.338], [2.166, 1.709, 17.203], [3.807, 2.637, 14.795]]}, "structure_after_r2SCAN": {"cell_angstrom": [10.5, 10.5, 29.0], "elements": "Si O O O O Si Si O O O Si O Si O O Si Si O Si Si O O O O O O O Si O O Si O O O O O O O Si O Si Si O O Si O Si O O O O Si O O O O Si O O O Si O O Si O O Si O O Si Si Si O Hf Hf O O O O O O O O Hf O Hf O O O O O Hf O Hf O Hf O O O O O Hf Hf O O Hf Hf O O O O O Hf Hf O O O O Hf Hf O O O O Hf Hf O O O O Hf Hf O O Hf Hf O Hf Hf O O O Hf O Dy O B O O O Dy O O B Dy O Dy O O O B O B O", "tags": "00000101101101110010101010110010110000110110010101101101111000011010010022122212111111222121212112212111221211122211112212211211122222211221221111111111111111111111", "positions_angstrom": [[2.89, 8.423, 5.828], [7.888, 6.806, 6.176], [8.286, 2.009, 7.155], [9.665, 8.575, 5.68], [4.387, 8.602, 5.253], [6.364, 7.138, 11.026], [6.776, 9.222, 8.71], [4.291, 4.082, 9.282], [0.065, 3.805, 12.832], [8.072, 8.752, 7.846], [4.814, 6.389, 15.803], [9.423, 4.293, 10.509], [1.938, 3.24, 6.895], [6.91, 0.044, 9.655], [9.853, 7.024, 10.412], [8.909, 5.754, 9.983], [1.843, 8.073, 8.369], [3.144, 2.26, 6.416], [5.94, 0.708, 10.752], [1.388, 6.0, 6.37], [5.822, 2.296, 10.55], [4.971, 0.527, 5.663], [3.155, 6.068, 16.085], [1.742, 9.541, 5.471], [7.412, 5.95, 10.579], [8.966, 5.626, 8.364], [6.256, 8.065, 9.679], [4.654, 4.249, 18.944], [0.643, 9.047, 7.828], [0.4, 2.81, 6.591], [0.272, 0.641, 10.08], [2.182, 4.626, 6.132], [1.078, 7.891, 12.298], [7.068, 8.002, 12.202], [7.006, 9.18, 5.418], [5.868, 2.868, 6.107], [1.496, 6.551, 7.901], [10.315, 5.756, 6.072], [0.399, 8.183, 10.888], [1.888, 0.38, 10.181], [8.16, 8.385, 6.251], [7.332, 1.747, 13.151], [4.347, -0.25, 13.976], [10.125, 0.452, 6.2], [8.85, 5.644, 6.741], [10.216, 9.673, 10.557], [0.329, 9.528, 6.29], [1.822, 8.082, 9.964], [4.987, 1.571, 8.167], [2.804, 1.086, 12.752], [7.196, 2.514, 16.402], [9.874, 1.693, 7.172], [10.487, 1.842, 11.123], [2.95, 2.611, 10.837], [2.157, 7.042, 5.393], [4.393, 0.2, 10.837], [3.018, 1.03, 11.098], [2.205, 5.071, 10.712], [5.263, 5.055, 15.011], [5.635, 9.435, 7.583], [4.702, 1.822, 6.574], [6.578, 3.609, 8.469], [3.113, 8.473, 7.445], [9.701, 3.188, 11.648], [6.582, 0.549, 12.243], [1.97, 3.516, 8.48], [2.774, 3.901, 9.822], [10.328, 1.296, 8.657], [8.047, 4.34, 6.277], [5.351, 2.895, 9.131], [7.188, 3.207, 6.999], [5.518, 9.542, 5.969], [3.578, 1.326, 21.703], [0.077, -0.144, 23.096], [3.548, 1.289, 19.48], [7.073, 1.325, 21.708], [5.323, 3.813, 23.473], [5.328, 6.254, 23.524], [7.066, 0.943, 18.372], [5.329, 9.062, 23.47], [2.234, -0.194, 19.288], [2.554, 5.107, 13.944], [8.685, 6.7, 19.905], [3.616, 8.699, 19.408], [0.435, 4.899, 18.556], [9.415, 4.852, 19.777], [0.074, 3.854, 21.516], [0.072, 6.577, 21.711], [0.083, 9.105, 21.512], [4.946, -0.09, 19.52], [1.83, 9.06, 23.467], [5.451, 3.168, 15.455], [3.575, 3.854, 21.518], [1.638, 3.418, 18.034], [0.076, 1.328, 21.71], [7.116, 2.926, 18.438], [0.257, 8.668, 18.148], [3.576, 6.575, 21.714], [8.824, 3.813, 23.472], [5.512, 5.361, 19.648], [7.08, 6.573, 21.705], [10.523, -0.061, 18.854], [4.02, 9.437, 15.912], [5.352, 3.775, 17.523], [1.83, 1.001, 23.52], [3.578, -0.145, 23.095], [7.534, 0.416, 16.359], [8.822, 6.258, 23.531], [1.872, 2.473, 19.837], [5.56, -0.096, 16.416], [8.765, 2.88, 19.745], [3.582, 9.1, 21.513], [7.076, 5.107, 23.1], [8.824, 2.443, 21.998], [5.125, 2.77, 19.697], [0.452, 1.244, 14.447], [10.324, 6.768, 16.436], [2.112, 7.512, 19.839], [7.075, -0.142, 23.099], [8.825, 7.693, 21.996], [5.554, 7.957, 19.801], [1.823, 3.81, 23.472], [8.83, 9.066, 23.464], [7.931, 4.84, 18.335], [7.034, 9.772, 19.513], [1.825, 7.691, 21.996], [8.904, -0.187, 19.899], [7.758, 8.974, 15.504], [1.908, 4.025, 15.956], [5.324, 1.006, 23.526], [5.325, 2.445, 21.998], [5.329, 7.691, 21.997], [1.82, 6.252, 23.526], [7.076, 9.103, 21.515], [0.071, 5.106, 23.102], [6.852, 6.603, 18.764], [3.231, 1.861, 17.521], [1.826, 2.443, 21.996], [3.573, 5.105, 23.103], [9.313, 0.054, 17.18], [8.824, 1.006, 23.525], [7.077, 3.851, 21.517], [9.398, 8.432, 16.566], [4.878, 6.724, 11.505], [6.506, 9.185, 13.745], [8.328, 2.54, 12.217], [0.271, 0.045, 14.777], [10.566, 9.33, 15.059], [4.811, 7.781, 14.921], [3.131, 4.593, 18.596], [1.683, 2.972, 13.767], [0.939, 1.51, 17.462], [7.804, 0.749, 14.336], [3.748, 0.951, 13.797], [2.81, 6.536, 12.064], [3.364, 8.321, 17.462], [1.498, 6.848, 17.781], [5.712, 6.599, 17.106], [6.279, 2.779, 13.754], [2.383, 0.09, 16.127], [2.522, 5.089, 15.293], [7.649, 8.463, 18.136], [2.176, 1.078, 16.992], [3.862, 2.061, 14.608]]}, "notes_on_the_results": {"known_limit": "Where our DFT code holds a lanthanide's 4f shell in the core, it uses pslibrary's PAW files with an added f projector. That projector was set by agreement with VASP, so a repeat in VASP isn't wholly independent. "}, "run_times": ["melt and quench of 2 cells with the learned potential PET-MAD, 64 runs (164 atoms): 2,063 to 5,415 s each on 4 vCPUs (AMD EPYC, Intel Xeon).", "r²SCAN relaxation in our DFT code, 128 runs (164 atoms): 121 to 945 s each on 16 vCPUs (AMD EPYC, Intel Xeon).", "HSE06 single point in our DFT code, 4 runs (164 atoms): 488 to 1,310 s each on 16 vCPUs (AMD EPYC, Intel Xeon)."]}